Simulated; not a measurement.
{"formula": "Mn2(SO4)3", "space_group": "R-3", "property": "phonon spectrum", "method": {"name": "harmonic phonons by finite displacements in r²SCAN+U", "program": "The DFT code for the forces and phonopy 4.13 for the interpolation, with our own scripts for the force constants and sums", "known_error": "In our tests of r²SCAN on magnetic insulators, mostly with a U, the highest optical frequency at Γ, without any longitudinal shift, was typically 1% from the measured one and at worst 35% (17 crystals), and the entropy, which lacks the spins' part, up to 22% too low (4)."}, "notes": ["The force constants are from frozen waves at 4 distinct wavevectors, on a superlattice that is at least 16 Å across.", "The LO–TO splitting is from Born charges and ε∞ found by perturbation theory with PBEsol+U, on the crystal as relaxed in PBEsol+U, with a U of 3.9 eV on Mn, so the longitudinal modes and the highest frequency are less sure than the rest.", "The sums over the modes are given whether or not the crystal survives to each temperature, and leave out anharmonicity, thermal expansion and the spins' part.", "An instability between the calculated wavevectors could be missed, as could a weak one to a uniform strain.", "The Debye temperature is that of a Debye spectrum with the same mean frequency, and can lie far from the usual one, which rests on the sound waves.", "The dispersion's lines are in the reciprocal axes of the conventional cell, and run from Γ up to the wave that doubles the primitive cell. A point with * is interpolated, which is least sure for the lowest branches, and can make a real mode imaginary. At ζ = 0 the longitudinal modes have their shift for that direction. Only the lowest and the highest modes are listed, and … stands for the rest.", "Wavevectors q are in the reciprocal axes of the conventional cell.", "The remaining notes are on the crystal's structure and ground state.", "In our tests on oxides of divalent Mn or Ni, the gap in r²SCAN with a U was mostly too narrow, by up to 1.8 eV.", "r²SCAN+U can choose the wrong magnetic order, or give one to a crystal that really has none."], "caution": "The crystal's structure or ground state is in some doubt; see the notes after the results.", "structure": {"cell": {"a": 8.08, "c": 23.14}, "sites": [["Mn", "6c", 0, 0, 0.1441], ["Mn", "6c", 0, 0, 0.3409], ["S", "18f", 0.0157, 0.303, 0.2535], ["O", "18f", 0.0481, 0.2323, 0.1995], ["O", "18f", 0.052, 0.8255, 0.0853], ["O", "18f", 0.0848, 0.8605, 0.7036], ["O", "18f", 0.0971, 0.8745, 0.3899]], "relaxed_in": "r²SCAN+U (U = 1.7 eV on Mn)", "starting_structure": "a calculated one from the Alexandria database"}, "values": {"has_imaginary_modes": false, "highest_frequency_cm-1": 1281, "optical_frequencies_at_gamma_cm-1": [84, 84, 91, 105, 110, 110, 111, 111, 136, 138, 138, 141, 148, 148, 159, 169, 169, 172, 172, 178, 178, 197, 208, 211, 212, 212, 237, 237, 240, 240, 248, 252, 260, 261, 261, 272, 273, 276, 276, 329, 343, 343, 343, 343, 352, 412, 412, 434, 437, 437, 443, 469, 469, 473, 492, 492, 499, 574, 574, 578, 578, 587, 587, 587, 589, 593, 593, 598, 600, 637, 645, 645, 663, 663, 664, 893, 912, 912, 915, 915, 948, 1000, 1000, 1009, 1010, 1010, 1073, 1125, 1125, 1130, 1130, 1133, 1168, 1229, 1229, 1230, 1230, 1251, 1281], "frequencies_at_zone_boundary_cm-1": {"q = (1/2, 0, 1/2)": [60, 64, 78, 80, 89, 93, 97, 102, 103, 113, 120, 126, 134, 135, 138, 149, 155, 156, 165, 168, 170, 174, 175, 178, 193, 206, 208, 209, 223, 224, 227, 235, 243, 245, 251, 254, 269, 274, 276, 285, 286, 287, 326, 332, 348, 351, 353, 373, 412, 415, 422, 436, 438, 438, 462, 473, 482, 489, 497, 500, 575, 578, 580, 581, 585, 587, 589, 591, 593, 593, 599, 599, 634, 641, 648, 655, 669, 672, 899, 900, 917, 926, 940, 947, 1000, 1004, 1010, 1016, 1038, 1055, 1125, 1125, 1133, 1137, 1156, 1160, 1223, 1227, 1240, 1247, 1253, 1258], "q = (0, 1/2, 1)": [62, 68, 76, 83, 88, 93, 95, 102, 105, 109, 114, 123, 124, 125, 143, 143, 147, 149, 159, 161, 173, 176, 182, 184, 192, 209, 216, 216, 225, 234, 242, 246, 250, 252, 254, 256, 262, 262, 269, 269, 274, 282, 327, 333, 344, 353, 358, 360, 412, 416, 422, 436, 437, 440, 463, 472, 481, 490, 498, 502, 573, 575, 581, 582, 585, 589, 589, 592, 593, 593, 599, 600, 632, 640, 650, 655, 668, 673, 898, 898, 914, 916, 938, 958, 997, 1005, 1011, 1012, 1040, 1056, 1122, 1136, 1138, 1142, 1144, 1154, 1224, 1230, 1240, 1244, 1250, 1269], "q = (0, 0, 3/2)": [66, 66, 73, 79, 79, 84, 102, 102, 105, 105, 115, 118, 138, 138, 140, 140, 154, 160, 160, 173, 173, 174, 180, 186, 186, 191, 217, 217, 230, 230, 232, 233, 236, 236, 251, 254, 275, 275, 278, 278, 288, 307, 324, 340, 340, 340, 340, 377, 413, 413, 433, 436, 436, 443, 469, 469, 473, 493, 493, 503, 575, 575, 580, 580, 588, 588, 589, 589, 589, 593, 597, 601, 641, 647, 647, 661, 662, 662, 892, 910, 910, 918, 918, 984, 1002, 1002, 1007, 1008, 1008, 1076, 1126, 1126, 1130, 1130, 1171, 1174, 1227, 1227, 1230, 1230, 1253, 1270]}, "dispersion_cm-1": {"(ζ, 0, 0)": {"ζ = 0": [0, 0, 0, 84, 84, 91, 105, 110, 110, 111, 114, 136, 138, 139, 141, 148, 148, 159, 169, 169, 172, "…", 1229, 1230, 1230, 1245, 1251, 1281], "ζ = 3/4*": [54, 63, 72, 83, 86, 90, 95, 102, 107, 114, 118, 123, 131, 137, 140, "…", 1229, 1236, 1238, 1250, 1268], "ζ = 3/2": [62, 68, 76, 83, 88, 93, 95, 102, 105, 109, 114, 123, 124, 125, 143, "…", 1230, 1240, 1244, 1250, 1269]}, "(ζ, ζ, 0)": {"ζ = 0": [0, 0, 0, 84, 84, 91, 105, 110, 110, 111, 114, 136, 138, 139, 141, 148, 148, 159, 169, 169, 172, "…", 1229, 1230, 1230, 1245, 1251, 1281], "ζ = 1/3*": [62, 65, 73, 79, 91, 93, 100, 105, 107, 111, 116, 117, 128, 129, 137, "…", 1234, 1240, 1243, 1254, 1261], "ζ = 1/2": [62, 68, 76, 83, 88, 93, 95, 102, 105, 109, 114, 123, 124, 125, 143, "…", 1230, 1240, 1244, 1250, 1269]}, "(0, 0, ζ)": {"ζ = 0": [0, 0, 0, 84, 84, 94, 105, 110, 110, 111, 111, 136, 138, 138, 146, 148, 148, 159, 169, 169, 172, 172, 178, 178, 197, "…", 1173, 1229, 1229, 1230, 1230, 1251, 1281], "ζ = 3/4*": [40, 40, 48, 84, 84, 87, 104, 104, 109, 110, 110, 128, 138, 138, 145, 145, 157, 161, 164, 164, 173, 173, 181, 181, "…", 1174, 1228, 1228, 1231, 1231, 1251, 1275], "ζ = 3/2": [66, 66, 73, 79, 79, 84, 102, 102, 105, 105, 115, 118, 138, 138, 140, 140, 154, 160, 160, 173, 173, 174, 180, "…", 1174, 1227, 1227, 1230, 1230, 1253, 1270]}}, "density_of_states": {"bin_width_cm-1": 100, "percent_of_modes": [7, 18, 16, 6, 11, 12, 6, 0, 1, 6, 5, 6, 6]}, "mean_frequency_cm-1": 508, "mean_frequency_by_element_cm-1": {"Mn": 258, "S": 669, "O": 510}, "debye_temperature_of_the_mean_frequency_K": 975, "widest_gap_cm-1": 217, "branch_groups": [{"branches": 42, "range_cm-1": [0, 307], "kinetic_energy_percent": {"O": 69, "Mn": 18, "S": 13}}, {"branches": 6, "range_cm-1": [324, 387], "kinetic_energy_percent": {"Mn": 50, "O": 45}}, {"branches": 6, "range_cm-1": [412, 443], "kinetic_energy_percent": {"O": 95}}, {"branches": 3, "range_cm-1": [462, 482], "kinetic_energy_percent": {"O": 95}}, {"branches": 3, "range_cm-1": [489, 503], "kinetic_energy_percent": {"O": 86, "Mn": 11}}, {"branches": 12, "range_cm-1": [572, 601], "kinetic_energy_percent": {"O": 72, "S": 26}}, {"branches": 6, "range_cm-1": [630, 675], "kinetic_energy_percent": {"O": 67, "S": 26}}, {"branches": 6, "range_cm-1": [892, 984], "kinetic_energy_percent": {"O": 73, "S": 27}}, {"branches": 6, "range_cm-1": [997, 1076], "kinetic_energy_percent": {"O": 80, "S": 20}}, {"branches": 6, "range_cm-1": [1122, 1174], "kinetic_energy_percent": {"O": 68, "S": 32}}, {"branches": 6, "range_cm-1": [1220, 1281], "kinetic_energy_percent": {"O": 57, "S": 43}}], "zero_point_energy_meV_per_atom": 94.5, "vibrational_free_energy_meV_per_atom": {"50 K": 94, "100 K": 93, "200 K": 85, "298 K": 71, "600 K": -2, "1000 K": -150}, "vibrational_entropy_J_per_K_mol_atoms": {"50 K": 1.2, "100 K": 4.3, "200 K": 10.8, "298 K": 16.5, "600 K": 29.6, "1000 K": 41.1}, "isochoric_heat_capacity_J_per_K_mol_atoms": {"50 K": 2.6, "100 K": 6.7, "200 K": 12.3, "298 K": 15.9, "600 K": 21.3, "1000 K": 23.4}, "isochoric_specific_heat_at_298_K_J_per_g_K": 0.68, "mean_on_site_force_constant_N_per_m": {"Mn": 286, "S": 1162, "O": 362}, "rms_displacement_along_one_axis_at_298_K_Å": {"Mn": 0.08, "S": 0.081, "O": 0.11}, "rms_displacement_along_one_axis_at_0_K_Å": {"Mn": 0.041, "S": 0.042, "O": 0.062}, "rms_displacement_by_axis_at_298_K_Å": {"Mn": {"c": 0.079, "perpendicular to c": 0.081}, "S": {"c": 0.079, "perpendicular to c": 0.082}, "O": {"c": 0.113, "perpendicular to c": 0.109}}}, "ground_state": {"method": "r²SCAN+U", "program": "dft", "energy_above_hull_meV_per_atom": 14, "magnetic_order": "antiferromagnetic"}, "notes_on_the_results": {"notes": ["The optical frequencies at Γ are without the shift of the longitudinal modes, which takes none above the highest.", "The zone's boundary is listed only where a wave doubles the cell. The softest mode there has 63% of its kinetic energy on O, 20% on S and 16% on Mn. O moves furthest.", "The forces are those of its calculated antiferromagnetic order at 0 K.", "The remaining notes are on the crystal's structure and ground state.", "The crystal lies 14 meV per atom above another structure of this formula, one from the Materials Project in space group P2_1/c."]}, "run_times": {"this_property": ["r²SCAN+U single point, 154 runs (spin-polarised): from 35 s (34 atoms, 128 k-points) to 8.9 min (68 atoms, 64 k-points) on 16 vCPUs, summing to 4.9 h.", "PBEsol+U single point (34 atoms, 25 k-points, spin-polarised): 30 s on 4 vCPUs (Intel Xeon).", "PBEsol+U single point, 2 runs (34 atoms, spin-polarised): 17 s (128 k-points) and 19 s (98 k-points) on 16 vCPUs (AMD EPYC).", "PBEsol+U relaxation, 2 runs (34 atoms, spin-polarised): 13 s (50 k-points, 2 steps) and 18 s (25 k-points, 9 steps) on 16 vCPUs (AMD EPYC).", "PBEsol+U single point with band energies, 2 runs (34 atoms, 98 k-points, spin-polarised): 32 s (bands at 44 k-points) and 36 s (bands at 70 k-points) on 16 vCPUs (AMD EPYC).", "PBEsol+U DFPT permittivity and Born charges with their ground state (34 atoms, 4×4×4 k-mesh, further k-points of its own for the field's response, spin-polarised): 91 s on 16 vCPUs (AMD EPYC).", "phonopy, phonon spectrum and thermal properties from given force constants (34 atoms): 41 s on 4 vCPUs (Intel Xeon).", "phonopy, phonon density of states from given force constants (34 atoms): 15 s on 4 vCPUs (Intel Xeon).", "phonopy, phonon dispersion from given force constants (34 atoms): 2 s on 4 vCPUs (Intel Xeon).", "Together these used 79 vCPU-hours."]}}